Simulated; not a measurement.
{"formula": "Mo5SiB2", "space_group": "I4/mcm", "property": "surface energy and work function", "of": {"face": "(0 0 1)", "termination": "half a plane of Si, with 2 Mo at 1.23 Å beneath it as cut"}, "method": {"name": "r²SCAN on a slab", "program": "dft", "known_error": "In our r²SCAN tests, work functions were 0.2 eV too low on average and up to 0.7 (37 faces of 16 crystals), and five elements' mean surface energies within 21% of measurement; compounds' are untested."}, "notes": ["The surface stress is rough: in our test on one face of a metal, it went from 0.8 to 1.9 N/m with the mesh and the thickness.", "The cut leaves half of one plane on each side, and a face that ends in a whole plane can have very different values.", "The cut breaks 33.1 Mo–Mo (2.86 to 3.17 Å) and 27.6 Mo–Si (2.56 to 2.77 Å) bonds per nm², for the two new faces together.", "The slab is bare and stoichiometric. A learned potential (PET-OMat) chose its cut and starting positions, from which r²SCAN relaxed it. A reconstruction may have been missed, and no other thickness was tried."], "structure": {"cell": {"a": 6.021, "c": 11.098}, "sites": [["Mo", "4c", 0, 0, 0], ["Mo", "16l", 0.1653, 0.6653, 0.1389], ["Si", "4a", 0, 0, 0.25], ["B", "8h", 0.3804, 0.8804, 0]], "relaxed_in": "r²SCAN", "starting_structure": "a measured one from the Crystallography Open Database", "slab": {"atoms": 64, "thickness_A": 11.1, "surface_cell": {"a": 8.51, "b": 8.51, "gamma": 90.0}}}, "values": {"surface_energy_J_per_m2": 2.83, "work_function_eV": 4.49, "tensile_surface_stress_averaged_over_directions_N_per_m": 2.1, "outer_atoms_move_out_from_slab_middle_A": {"Si": -0.03}}, "ground_state": {"method": "r²SCAN", "program": "dft", "energy_above_hull_meV_per_atom": 3, "magnetic_order": "none"}, "notes_on_the_results": {"notes": ["Another cut of this face gives 2.85 J/m², as the mean of its two sides."]}, "run_times": {"this_property": ["The learned potential PET-OMat, first guess at the structure, which DFT may not use (16 atoms): 9 s on 4 vCPUs (AMD EPYC).", "The learned potential PET-OMat, screening and relaxations of candidate slabs, 3 runs (at most 112 atoms): from 71 s (1 face) to 2.9 min (13 faces) on 16 vCPUs (AMD EPYC), summing to 5.5 min.", "r²SCAN relaxation in a fixed cell (32 atoms, 36 k-points, cell with vacuum, 5 steps): 72 s on 4 vCPUs (Intel Xeon 6975P-C).", "r²SCAN relaxation in a fixed cell, 6 runs (cell with vacuum): from 26 s (64 atoms, 25 k-points, 6 steps) to 3.6 min (96 atoms, 18 k-points, 7 steps) on 16 vCPUs (AMD EPYC), summing to 9.1 min.", "r²SCAN single point, 2 runs: 38 s (32 atoms, 81 k-points, cell with vacuum) and 53 s (16 atoms, 972 k-points) on 4 vCPUs (Intel Xeon 6975P-C).", "r²SCAN single point, 10 runs: from 19 s (16 atoms, 1,024 k-points) to 3.7 min (96 atoms, 32 k-points, cell with vacuum) on 16 vCPUs, summing to 14 min.", "r²SCAN single point (32 atoms, 588 k-points): 5 s on one H100 GPU.", "Together these used 7.9 vCPU-hours and 5 s of an H100.", "These runs were for 7 cuts of its faces together."]}}